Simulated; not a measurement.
{"step": "CNH* → NH* + C*", "face": "TaSi₂(10-12)", "about": "Part of a network of reactions for the thermal atomic layer deposition of TaSi2 on itself. The slab was cut from the crystal at rev-vdW-DF2's lattice (a = 4.800, c = 6.586 Å), and is 7.6 Å thick, with its lowest 52% of atoms held and Si outermost. In rev-vdW-DF2 it had the lowest surface energy of 24 endings of 6 low-index faces that aren't polar, each in its smallest cell, at chemical potentials midway between those of the film's equilibria with its two neighbouring solids. In rev-vdW-DF2's tests of this slab with Cl, CO and an adatom, a finer k-mesh than the energies' moved an energy of adsorption by up to 0.009 eV (0.6%), a wider cell (where the site was the same) by 0.01 eV (0.7%), and more held layers by 0.06 eV (3.8%), where the percentages are of those energies' mean size.", "method": "Plane-wave PAW DFT in our DFT code. rev-vdW-DF2 made the structures and vibrations, from starts that learned potentials proposed, and r²SCAN+rVV10, optB88-vdW and RPBE are single points on those structures. optB88-vdW is close kin to rev-vdW-DF2, so their agreement shows little, and RPBE has no dispersion, so it binds large fragments too weakly. A star marks what is adsorbed. Each fragment is alone in its cell on a clean face, where a film that grows is crowded and rough. Energies are electronic, with no zero-point energy unless they say so. The slab is Ta27Si60, with its lowest 45 atoms held, in a cell of 1.53 nm² by 22.5 Å, with a dipole correction. Its k-mesh is 2×2 shifted for structures and 3×3 shifted for energies, which are extrapolated from a Gaussian smearing of 0.2 eV. Each energy had a search for lower electronic states. rev-vdW-DF2's also tested for a magnet, and the other methods have spin only where it found one. Wavenumbers are with the slab held still, so by the reduced mass the stretch of a bond to one of its atoms is too low, by up to about half where that atom is much the lighter. Reactants and products are each at their lowest found, and apart, from runs that aren't among those timed here. Atoms count as bonded within 1.22 times the sum of their covalent radii plus 0.1 Å, and hollows of different stacking aren't told apart.", "search": "The learned potential PET-MAD began 18 scans and 40 guesses with the bonds half made, and refined the lowest, which it also tried at 24 other places. Another learned potential climbed from 32 copies of the lowest tops. A second search began from a low pose of CNH* that DFT had relaxed, and DFT also tried pulling that apart. DFT tried 4 of the lowest paths, and a lower one may exist. Moves between sites and conformers are taken to be faster than the step. One calculator jumped between all these structures, which is the likely cause of any warning on its trajectory's energy.", "known_errors": ["Against 15 barriers of small molecules on Ru, Rh, Ir and NiAl, derived from measurements (three are those of functionals that match molecular beams, one of them RPBE), the mean absolute error was 0.41 eV (46% of the mean size) in rev-vdW-DF2, 0.50 (55%) in r²SCAN+rVV10, 0.35 (39%) in optB88-vdW and 0.16 (18%) in RPBE. On average rev-vdW-DF2 put the 7 from the gas 0.56 eV (77%) too low, the 5 splittings on the surface 0.29 eV (31%) too low and the 3 recombinations 0.28 eV (22%) too high. In rev-vdW-DF2, 29 differences between them of over 0.2 eV (0.87 on average) were 58% off, and 86% had the right sign. So rev-vdW-DF2 missed our pass mark (0.2 eV and 25%, with differences under 50% off and 85% right in sign). RPBE met it. Trends between faces are barely tested. No measured case had a halogen, a precursor or a large ligand, or was on Mo or a silicide.", "A random 162 steps were searched again on PET-MAD alone, about three times as hard and from another seed. In rev-vdW-DF2 its top was over 0.1 eV lower (about 14% of a typical barrier) in 24, and that much higher in 11. Only 10 of the lower ones were converged saddles that lead to the products, and those were at most 0.5 eV lower.", "As a test of the program alone, VASP made r²SCAN+rVV10 single points on the same structures for 1099 steps of smaller fragments without spin. Its barriers differed from our DFT code's by a mean 0.004 eV (0.6% of their mean size), and by at most 0.03."], "outcome": "The top is a saddle that was converged on DFT's forces, with a negative curvature along its mode. DFT relaxations from its two sides gave the structures before and after it. Those could stop at 0.05 eV/Å, so either may be a shelf and no true minimum.", "top_above_the_reactants_eV": {"rev-vdW-DF2": 1.15, "r²SCAN+rVV10": 1.24, "optB88-vdW": 1.12, "RPBE": 1.2, "range": "0.12 eV, 10% of their mean size (0.12 eV without RPBE)"}, "reaction_energy_eV": {"rev-vdW-DF2": -0.5, "r²SCAN+rVV10": -0.52, "optB88-vdW": -0.63, "RPBE": -0.39, "range": "0.24 eV, 47% of their mean size (0.13 eV without RPBE)", "signs": "agree"}, "rates": {"about": "By transition-state theory, at kT/h over the highest in free energy of the top and the two sides, with no tunnelling, diffusion or count of equivalent paths. Where two fragments meet, a constant is per site, and is to be multiplied by both coverages. The adsorbate's atoms vibrate harmonically on a rigid slab, with imaginary modes and those under 50 cm⁻¹ raised to that, which understates the entropy of what is loosely bound.", "°C": [200, 300, 400], "forward": {"rev-vdW-DF2_zero_point_change_to_the_top_eV": -0.1, "rev-vdW-DF2_prefactor_over_the_top_at_300_°C_per_s": "1.5e+13", "log10_rate_constant_per_s": {"rev-vdW-DF2": [1.9, 3.9, 5.4], "r²SCAN+rVV10": [0.9, 3.1, 4.7], "optB88-vdW": [2.2, 4.2, 5.6], "RPBE": [1.4, 3.5, 5.0], "range": [1.3, 1.1, 0.9], "range_without_RPBE": [1.3, 1.1, 0.9]}}, "backward": {"rev-vdW-DF2_zero_point_change_to_the_top_eV": -0.04, "rev-vdW-DF2_prefactor_over_the_top_at_300_°C_per_s": "9.7e+12", "log10_rate_constant_per_s": {"rev-vdW-DF2": [-4.2, -1.2, 1.0], "r²SCAN+rVV10": [-5.4, -2.2, 0.1], "optB88-vdW": [-5.3, -2.0, 0.2], "RPBE": [-3.5, -0.6, 1.5], "range": [1.9, 1.6, 1.4], "range_without_RPBE": [1.2, 1.0, 0.9]}}}, "in_rev-vdW-DF2": {"apart": {"CNH*": "C to 2 Si and 1 Ta; N to 1 Si and 1 Ta", "C*": "C to 1 Si and 2 Ta", "NH*": "N to 1 Si and 2 Ta"}, "along_the_path": {"before": {"eV_against_the_top_on_the_structures_mesh": -0.83, "parting_C1–N2_Å": 1.42, "bonded": "C to 1 Si and 2 Ta; N to 1 Si and 1 Ta"}, "top": {"eV_against_the_top_on_the_structures_mesh": 0.0, "parting_C1–N2_Å": 2.02, "bonded": "C to 1 Si and 2 Ta; N to 1 Si and 1 Ta"}, "after": {"eV_against_the_top_on_the_structures_mesh": -1.04, "parting_C1–N2_Å": 3.09, "bonded": "C to 1 Si and 2 Ta; N to 2 Si and 1 Ta"}}, "at_the_top": {"bonds_to_the_slab_Å": {"C1–Si(s)": [1.83], "C1–Ta(s)": [2.08, 2.15], "N2–Si(s)": [1.75], "N2–Ta(s)": [2.21]}, "own_bonds_Å": {"N2–H3": 1.02}, "bader_charge_e": -2.5, "bader_charges_e": {"C1": -1.45, "N2": -1.46, "H3": 0.4}, "work_function_eV": {"clean": 4.94, "with_it": 4.74}, "d_band_centre_of_the_bonded_atoms_when_clean_eV": 0.59, "largest_move_of_a_slab_atom_Å": 0.27, "wavenumbers_cm-1": "355i 323 385 452 500 599 615 873 3477", "structure_Å": "C1 0.00 0.00 -0.03; N2 1.70 0.90 0.59; H3 1.86 0.56 1.54; Ta(s) -1.24 0.79 -1.50; Ta(s) 1.76 -0.40 -1.20; Si(s) -0.75 -1.66 -0.20; Si(s) 2.51 2.16 -0.32"}}, "notes_on_the_results": {"doubts": ["C* moves an atom of the slab by 0.83 Å, so it doesn't simply lie on the face as that was cut.", "NH* moves an atom of the slab by 0.77 Å, so it doesn't simply lie on the face as that was cut."]}, "run_times": ["a search for a fragment's poses with the learned potential PET-MAD (90 atoms): 174 s on 16 vCPUs (AMD EPYC).", "a search for a step's saddles with the learned potential PET-MAD, 2 runs (90 atoms): 806 to 1,044 s each on 16 vCPUs (AMD EPYC, Intel Xeon).", "rev-vdW-DF2 search for a saddle and its ends in our DFT code, with the learned potential PET-MAD choosing the steps, 4 runs (90 atoms): 422 to 8,312 s each on 16 vCPUs (AMD EPYC, Intel Xeon).", "rev-vdW-DF2 relaxation of a slab in our DFT code (87 atoms): 36 s on 16 vCPUs (AMD EPYC).", "rev-vdW-DF2 single point on a slab in our DFT code, with a search for lower electronic states, 3 runs (87 to 90 atoms): 24 to 1,087 s each on 16 vCPUs (AMD EPYC, Intel Xeon).", "r²SCAN+rVV10 single point on a slab in our DFT code, with a search for lower electronic states, 2 runs (87 to 90 atoms): 109 to 160 s each on 16 vCPUs (AMD EPYC).", "optB88-vdW single point on a slab in our DFT code, with a search for lower electronic states, 2 runs (87 to 90 atoms): 45 to 89 s each on 16 vCPUs (AMD EPYC, Intel Xeon).", "RPBE single point on a slab in our DFT code, with a search for lower electronic states, 2 runs (87 to 90 atoms): 39 to 83 s each on 16 vCPUs (AMD EPYC).", "searches for saddles and their ends with a learned potential, and not DFT (90 atoms): 16 s on one shared H100.", "rev-vdW-DF2 force constants of an adsorbate by finite differences in our DFT code (90 atoms): 759 s on 16 vCPUs (Intel Xeon)."]}